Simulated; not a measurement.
{"formula": "CsCa(CO3)F", "space_group": "P-62m", "property": "large polarons", "method": {"name": "r²SCAN, by Fröhlich's model and Feynman's solution of it, from the band masses, the Born charges and the vibrations at Γ", "program": "dft", "known_error": "In our tests on six simple semiconductors and halides, the electrons' coupling lay within 20% of the value that follows from measurements in five (listed by Devreese, arXiv:cond-mat/0004497) and was half of it in CuCl (whose measured phonon we took from memory), and holes, edges of d or f bands and compounds of Pb, Bi or Po weren't tested."}, "notes": ["Masses are in electron masses, at the polar phonons' energy from each band edge, and α is the Fröhlich coupling. The model leaves out short-range forces, which can trap a carrier whatever its α.", "The remaining notes are on the crystal's structure and ground state.", "The gap in r²SCAN is typically 20 to 30% too narrow, by our tests."], "caution": "Some of these results are doubtful; see the notes after them.", "structure": {"cell": {"a": 9.282, "c": 4.549}, "sites": [["Cs", "3f", 0.279, 0, 0], ["Ca", "3g", 0.6135, 0, 0.5], ["C", "1b", 0, 0, 0.5], ["C", "2d", "1/3", "2/3", 0.5], ["O", "3g", 0.8614, 0, 0.5], ["O", "6k", 0.2068, 0.5183, 0.5], ["F", "3f", 0.6158, 0, 0]], "relaxed_in": "r²SCAN", "starting_structure": "a measured one from the Crystallography Open Database"}, "values": {"electron_frohlich_coupling": 3.41, "electron_polaron_binding_meV": 162, "electron_polaron_mass_m_e": 1.2, "hole_frohlich_coupling": 10.2, "hole_polaron_binding_meV": null, "hole_polaron_mass_m_e": null, "mean_longitudinal_polar_phonon_meV": 45}, "ground_state": {"method": "r²SCAN", "program": "dft", "energy_above_hull_meV_per_atom": 0, "magnetic_order": "none"}, "notes_on_the_results": {"notes": ["ε∞ is 2.50 and ε₀ is 6.56, and 1/ε∞ − 1/ε₀, as a mean over directions, is 0.248. The longitudinal polar modes that screen most lie between 21 and 183 meV. One mean stands for them only roughly.", "Electrons, at Γ: the conductivity mass is 0.56, and α uses ⟨√m⟩² = 0.56. Summed over the polar modes, α is 3.41, and with a mean phonon of 45 meV the length √(ħ/2mω) is 12.2 Å. The polaron is bound by 162 meV, and its mass is 1.2.", "Holes, at Γ: the conductivity mass is 4.6, and α uses ⟨√m⟩² = 5.0. Summed over the polar modes, α is 10.19, and with a mean phonon of 45 meV the length √(ħ/2mω) is 4.1 Å. The polaron is bound by 623 meV, and its mass is 850. By direction and band, the masses run from about 3.6 to 11 or more, so one mass stands for them only roughly. The polaron's binding and mass count as no value, since so strongly coupled a carrier may well trap itself and hop, which a large polaron's model doesn't describe."]}, "run_times": {"this_property": ["r²SCAN DFPT Γ-point phonons, permittivity and Born charges with their ground state (21 atoms, 45 k-points, further k-points of its own for the field's response): 42 s on 16 vCPUs (AMD EPYC).", "r²SCAN single point with band energies (21 atoms, 45 k-points, bands at 42 k-points): 12 s on 16 vCPUs (Intel Xeon).", "Together these used 14 vCPU-minutes."]}}